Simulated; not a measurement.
{"formula": "Co2Ni5Pt", "space_group": "Pbam", "property": "magnetocrystalline anisotropy and orbital moments", "method": {"name": "r²SCAN with spin–orbit coupling, in the projected form, by second variation, summed by tetrahedra, without the spins' canting", "program": "dft", "known_error": "On 20 ferromagnetic metals in our tests, given their measured structures and orders, it had the measured easy direction for 16 and the anisotropy constant within a factor of two for 10, but another order can reverse its sign. r²SCAN has no unique form for spins that can tilt. On 60 random magnets with small cells, in the DFT code but with smearing, older PAW data and coarser k-meshes, the spin–orbit part in its multicollinear form, which we trust less, differed from the projected form's by a median of 21%, and had the other sign for 6."}, "notes": ["The anisotropy field is 2K/M, the magnetic hardness is √(K/μ₀M²), and the bound on the energy product is for a coercivity as large as that field.", "With so heavy an element, second variation can be a third off a self-consistent result.", "The anisotropy is for 0 K, and includes the dipolar energy. We haven't tested the orbital moments against measurements.", "An element's sites are numbered as they come in the structure.", "The remaining notes are on the crystal's structure and ground state.", "r²SCAN puts the magnetic metals Cr, Fe and Co too low in energy beside many of their compounds, so one that has been made can seem unstable, most of all where that element is among its competing phases.", "r²SCAN can give a metal moments that are too large, or that the real one lacks, and can choose the wrong order."], "structure": {"cell": {"a": 5.056, "b": 10.095, "c": 3.549}, "sites": [["Co", "4g", 0.2441, 0.1297, 0], ["Ni", "2b", 0, 0, 0.5], ["Ni", "4g", 0.2406, 0.8714, 0], ["Ni", "4h", 0.0043, 0.2472, 0.5], ["Pt", "2d", 0, 0.5, 0.5]], "relaxed_in": "r²SCAN", "starting_structure": "a calculated one from the Alexandria database"}, "values": {"anisotropy_constant_MJ_per_m3": 0.93, "anisotropy_energy_meV_per_magnetic_atom": 0.075, "easy_axis": "a", "hard_axis": "c", "direction_is_clear_of_the_k_point_error": true, "anisotropy_field_T": 2.3, "magnetic_hardness_parameter": 1.06, "bound_on_the_energy_product_kJ_per_m3": 207, "spin_magnetisation_T": 1.02, "orbital_moments_μB": {"spins along a": {"Co": 0.093, "Ni1": 0.062, "Ni2": 0.048, "Ni3": 0.032, "Pt": 0.104}, "spins along b": {"Co": 0.093, "Ni1": 0.032, "Ni2": 0.049, "Ni3": 0.049, "Pt": 0.1}}}, "ground_state": {"method": "r²SCAN", "program": "dft", "energy_above_hull_meV_per_atom": 31, "magnetic_order": "ferromagnetic"}, "notes_on_the_results": {"notes": ["Spin–orbit coupling is added to the collinear state by second variation. In r²SCAN the spin moments within atomic spheres are Co 2.00, Ni1 0.83, Ni2 0.85, Ni3 0.84, Pt 0.37 μB. The magnetic atoms are taken to be those of Co, Ni1, Ni2 and Ni3.", "The easiest direction is a. Spins along b cost 0.075 meV per magnetic atom more, and along c, the hardest, 0.141. The barrier between the first two is K = 0.93 MJ/m³, to within about 0.11 from the k-points and how they are summed.", "In meV per magnetic atom, the energy along b less that along a is made of +0.058 from spin–orbit coupling in second variation with smearing, +0.017 from removing the smearing and +0.000 from the dipolar fields between the atoms (without a sample's shape). Half the change in each element's spin–orbit energy is Co +0.005, Ni −0.030, Pt +0.074. That splits what two elements cause together equally between them, and would add up to the first part if second order were exact.", "Orbital moments are means over a site's atoms, projected on orthogonalised (Löwdin) atomic orbitals, in second variation, and positive where parallel to the atom's spin.", "The dipolar part is summed over the spin density of the run without spin–orbit coupling. It leaves out each atom's field on itself, taking an atom to be all the points that lie nearest to it.", "In its projected form, r²SCAN sees the spin density only along the direction that is being tested, so a tilt of the spins away from that direction has no exchange field. Symmetry lets the spins cant when they lie along some of these directions. The projected form leaves out the energy of that canting, which can exceed the whole anisotropy, and reverse its sign.", "The finest k-mesh has 5,832 points. The directions' energies are summed on it by tetrahedra, which have no smearing but converge more slowly with the k-mesh. The density, the spin and orbital moments and the elements' shares have a Gaussian smearing of 0.1 eV. The PAW data and the cutoff, of 627 eV, are the defaults of the DFT code."]}, "run_times": {"this_property": ["r²SCAN single point (16 atoms, 216 k-points, spin-polarised): 71 s on 8 vCPUs (Intel Xeon).", "NumPy and SciPy, dipolar sum over the spin density: 6 s on 8 vCPUs (Intel Xeon).", "r²SCAN single point with force-theorem magnetic anisotropy, continued from the converged state, 2 runs (16 atoms, 216 k-points, spin-polarised): 7.9 min (1,728-point k-mesh for the non-self-consistent bands) and 17 min (5,832-point k-mesh for the non-self-consistent bands) on 8 vCPUs (Intel Xeon).", "Together these used 3.5 vCPU-hours."]}}